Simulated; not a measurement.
{"formula": "Ba7Ir12B12", "space_group": "R-3m", "property": "electric field gradients and quadrupole couplings", "method": {"name": "r²SCAN", "program": "dft", "known_error": "These runs use the DFT code's usual PAW data, as the ground state did."}, "notes": ["The gradients are for atoms at rest. Vzz is the tensor's principal value of largest size. A coupling is the size of eQVzz/h, for the isotope's tabulated quadrupole moment Q (Stone, IAEA, INDC(NDS)-0833, 2021). A site's number counts its element's sites in the structure's order.", "Spin–orbit coupling is left out, which can move the gradients at and beside Ir. In our tests it moved some heavy elements' by next to nothing, and Bi's in Bi₂Se₃ by over half.", "The gradients are those of the magnetic state, whose order, uneven filling of the orbitals or slight distortion can give a site a gradient or an asymmetry that the structure's symmetry forbids. Where it makes a site's atoms differ, the largest is given. An NQR line leaves out the hyperfine field of that order, which would split it.", "The remaining notes are on the crystal's structure and ground state.", "r²SCAN can give a metal moments that are too large, or that the real one lacks, and can choose the wrong order."], "caution": "Some of these results are doubtful; see the notes after them.", "values": {"sites": {"Ba1": {"Vzz_1e21_V_per_m2": 30.2, "asymmetry": 0.0, "isotope": "137Ba", "quadrupole_coupling_size_MHz": 172, "highest_NQR_line_MHz": 86.2}, "Ba2": {"Vzz_1e21_V_per_m2": -17.3, "asymmetry": 0.63, "isotope": "137Ba", "quadrupole_coupling_size_MHz": 98.9, "highest_NQR_line_MHz": 52.6}, "Ir1": {"Vzz_1e21_V_per_m2": 35.0, "asymmetry": 0.1, "Vzz_axis": "at right angles to c", "isotope": "191Ir", "quadrupole_coupling_size_MHz": 690, "highest_NQR_line_MHz": 346}, "Ir2": {"Vzz_1e21_V_per_m2": 57.5, "asymmetry": 0.12, "Vzz_axis": "at 82° to its shortest bond (to B)", "isotope": "191Ir", "quadrupole_coupling_size_MHz": 1134, "highest_NQR_line_MHz": 568}, "B1": {"Vzz_1e21_V_per_m2": 1.27, "asymmetry": 0.93, "isotope": "11B", "quadrupole_coupling_size_MHz": 1.25, "highest_NQR_line_MHz": 0.709}, "B2": {"Vzz_1e21_V_per_m2": 1.69, "asymmetry": 0.4, "isotope": "11B", "quadrupole_coupling_size_MHz": 1.66, "highest_NQR_line_MHz": 0.85}}}, "structure": {"cell": {"a": 15.334, "c": 8.385}, "sites": [["Ba", "3a", 0, 0, 0], ["Ba", "18h", 0.1014, 0.8986, 0.6909], ["Ir", "18g", 0.3305, 0, 0.5], ["Ir", "18h", 0.1266, 0.8734, 0.1378], ["B", "18f", 0.2272, 0, 0], ["B", "18f", 0.4404, 0, 0]], "relaxed_in": "r²SCAN", "starting_structure": "a measured one from the Crystallography Open Database"}, "ground_state": {"method": "r²SCAN", "program": "dft", "energy_above_hull_meV_per_atom": 0, "magnetic_order": "ferromagnetic", "kind_of_order_is_decided_in_this_method": false}, "notes_on_the_results": {"notes": ["By Löwdin's projections in the DFT code, Ir1's d orbitals hold 7.83 electrons, and dxy + dx²−y² − (dxz + dyz)/2 − dz² is −0.45, with z along the axis of Vzz; Ir2's d orbitals hold 7.88 electrons, and dxy + dx²−y² − (dxz + dyz)/2 − dz² is −0.45, with z along the axis of Vzz. These counts move charge from anions to cations, so they compare only between sites with like neighbours, and to about 0.03 electron. A positive imbalance makes Vzz more positive, but uneven p orbitals, which aren't counted, often outweigh it.", "The gradient at Ir1 and Ir2 is less sure than the known error says.", "At Ba1, Ba2, B1 and B2, a coarser mesh of k-points may change the gradient by up to a quarter, or by 0.04 × 10²¹ V/m² where it is small.", "Where the asymmetry is near 1, Vzz's sign and axis say little.", "The remaining notes are on the crystal's structure and ground state.", "The magnetic order is undecided, since no order with opposed spins was tried."]}, "run_times": {"this_property": ["r²SCAN single point with electric field gradients (31 atoms, 6×6×6 k-mesh, spin-polarised): 73 s on 16 vCPUs (Intel Xeon).", "r²SCAN single point with electric field gradients on a coarser k-mesh as a check (31 atoms, 5×5×5 k-mesh, spin-polarised): 1.9 min on 16 vCPUs (Intel Xeon).", "r²SCAN single point (31 atoms, 175 k-points, spin-polarised): 1.7 min on 16 vCPUs (AMD EPYC).", "Together these used 77 vCPU-minutes."]}}